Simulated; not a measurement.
{"formula": "CaCl2", "space_group": "P4_2/mnm", "property": "large polarons", "method": {"name": "r²SCAN+rVV10, by Fröhlich's model and Feynman's solution of it, from the band masses, the Born charges and the vibrations at Γ, with the response to a field in r²SCAN", "program": "dft", "known_error": "In our tests on six simple semiconductors and halides, the electrons' coupling lay within 20% of the value that follows from measurements in five (listed by Devreese, arXiv:cond-mat/0004497) and was half of it in CuCl (whose measured phonon we took from memory), and holes, edges of d or f bands and compounds of Pb, Bi or Po weren't tested."}, "notes": ["Masses are in electron masses, at the polar phonons' energy from each band edge, and α is the Fröhlich coupling. The model leaves out short-range forces, which can trap a carrier whatever its α.", "The remaining notes are on the crystal's structure and ground state.", "A measured crystal that otherwise matches it is reported with a distortion to a lower symmetry, which the calculated one lacks.", "A real form can lie above another if it is made at high pressure or temperature. DFT can also misrank two forms, as r²SCAN puts rutile above anatase, and hcp Co above bcc.", "The gap of a halide in r²SCAN+rVV10 is typically 25 to 35% too narrow, by our tests."], "caution": "Some of these results are doubtful; see the notes after them.", "values": {"electron_frohlich_coupling": null, "electron_polaron_binding_meV": null, "electron_polaron_mass_m_e": null, "hole_frohlich_coupling": null, "hole_polaron_binding_meV": null, "hole_polaron_mass_m_e": null, "mean_longitudinal_polar_phonon_meV": null}, "structure": {"cell": {"a": 6.365, "c": 4.147}, "sites": [["Ca", "2a", 0, 0, 0], ["Cl", "4f", 0.3026, 0.3026, 0]], "relaxed_in": "r²SCAN+rVV10", "starting_structure": "a calculated one from the Materials Project"}, "ground_state": {"method": "r²SCAN+rVV10", "program": "dft", "energy_above_hull_meV_per_atom": 13, "magnetic_order": "none"}, "notes_on_the_results": {"notes": ["A vibration at Γ is imaginary, at 28i cm⁻¹, so the crystal would distort. That vibration's kinetic energy is 100% Cl.", "ε∞ is 2.66. What follows is for the undistorted crystal, and leaves out any vibration that stays imaginary with the long wave's own field. By the others, 1/ε∞ − 1/ε₀, as a mean over directions, is 0.219. The longitudinal polar modes that screen most lie between 12 and 40 meV. One mean stands for them only roughly. Of all this, only ε∞ counts as a value.", "Electrons, at Γ: the conductivity mass is 0.89, and α uses ⟨√m⟩² = 0.91. Summed over the polar modes, α is 4.55, and with a mean phonon of 31 meV the length √(ħ/2mω) is 11.6 Å. The polaron is bound by 151 meV, and its mass is 2.9. None of these numbers for the electrons counts as a value, since the crystal would distort.", "Holes, at Γ: the conductivity mass is 2.1, and α uses ⟨√m⟩² = 2.1. Summed over the polar modes, α is 6.78, and with a mean phonon of 31 meV the length √(ħ/2mω) is 7.6 Å. The polaron is bound by 244 meV, and its mass is 26. The polaron's binding and mass are unsure, since so strongly coupled a carrier may well trap itself and hop, which a large polaron's model doesn't describe. None of these numbers for the holes counts as a value, since the crystal would distort.", "The remaining notes are on the crystal's structure and ground state.", "The crystal lies 13 meV per atom above another structure of this formula, one built by analogy in space group Pbca."]}, "run_times": {"this_property": ["r²SCAN+rVV10 finite-difference Γ-point phonons with their ground state (6 atoms, 54 k-points): 19 s on 4 vCPUs (AMD EPYC).", "r²SCAN DFPT permittivity and Born charges with their ground state (6 atoms, 54 k-points, further k-points of its own for the field's response): 11 s on 4 vCPUs (AMD EPYC).", "r²SCAN+rVV10 single point with band energies (6 atoms, 54 k-points, bands at 49 k-points): 7 s on 4 vCPUs (AMD EPYC).", "Together these used 2.5 vCPU-minutes."]}}